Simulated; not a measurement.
{"formula": "GaSb", "crystal": "GaSb", "space_group": "F-43m", "property": "how much a point defect lowers the lattice thermal conductivity", "of": {"defect": "Al on Ga's site", "site": "4a (0, 0, 0)", "charge": 0, "unpaired_electrons": 0, "guest's_distance_from_that_site_in_r²SCAN_Å": 0.0, "masses_amu": {"Al": 27.0, "Ga": 69.7}, "1e20_per_cm3_as_percent_of_the_atoms": 0.29}, "series": ["Defects on Ga's site in GaSb, at a charge of 0, as scatterers of heat", "Al on Ga's site in GaSb, at each charge, as a scatterer of heat", "Al on Ga's site in different crystals, at a charge of 0, as a scatterer of heat"], "method": {"programs": "VASP 6.6.1 for the forces, phono3py 4.13 for three-phonon scattering and the Boltzmann equation, FourPhonon 1.3 for four-phonon scattering, and our own scripts for the sum over the three lowest branches, isotope scattering (by Tamura's formula), relaxations, force constants and T-matrix", "steps": ["The defect's spin and starting structure were taken from a separate search of ours in VASP, among several structures. By that search's energies in r²SCAN+rVV10, set against HSE06's band edges, this is its stable charge for Fermi levels from 0 to 0.88 eV above the valence-band top, in a gap of 0.88 eV.", "It was relaxed in r²SCAN in supercells of 64 and 216 sites, and from r²SCAN's structure in HSE06 and in PBEsol in 64, each at that method's own lattice constants. Since one k-point can distort a defect in the small supercell, r²SCAN relaxed it there with 4 symmetric ones, and the force that one alone then leaves was taken out of the other two methods' relaxations. Its distances and stretching constants are given for the large supercell in r²SCAN, and for the small one in the other two.", "In each of those, force constants were calculated for the guest and its first neighbours, and for any far-moved or spin-bearing atoms and their neighbours, by moves of ±0.02 Å, with symmetry used for equivalent atoms. In r²SCAN's small supercell that was done for the nearest 17 atoms, out to about the second neighbours, and every method takes the outer ones' part from there. HSE06 and PBEsol take the change from the small supercell to the large one from r²SCAN. Further out, to about 12 Å, the change in the force constants comes from the defect's strain and the pure crystal's third-order constants.", "Each phonon's rate of scattering is the T-matrix's, which holds to all orders for one defect in an endless crystal (after Mingo and others, 2010). It's averaged over the defect's orientations, multiplied by the concentration, and added to the phonon's other rates. A rate that is given for a frequency is a weighted mean over the phonons within about 12% of it, each scaled to it as the fourth power (or within about 20% and as the square, for the pure crystal's). So near a sharp resonance it can be far from the rate at that very frequency. Mass and bonds interfere, so their separate parts don't add up to the whole. A resonance here is a frequency at which one scattering channel's phase shift rises through an odd multiple of π/2, where that channel scatters as strongly as it can. It may be sharp or very broad, and is counted only if the shift goes on by at least 0.1π before it falls back. The shifts are found with the crystal's spectrum smoothed over about 0.2% of its highest frequency, so a resonance that needs a sharper feature of that spectrum, such as a flat band's edge, isn't counted. In 200 tests on coarser grids of frequencies and wavevectors, 96% gave the same result within 3%. In the others the lowest resonance moved by up to 60%, or was found on only one grid.", "The pure crystal was relaxed in each method, at 0 K and with no thermal expansion. HSE06's was relaxed in r²SCAN with the hybrid's change in the forces and stress added, as found in a supercell of 64 atoms.", "Its harmonic force constants come from moving each atom by ±0.02 Å, in r²SCAN in a supercell of 216 atoms. HSE06's and PBEsol's are those, plus the method's own difference from r²SCAN in 64 atoms. Each supercell has one k-point, away from Γ, and a cutoff of 420 eV. The host's Ga has its d shell in the PAW core. The dipoles' long-range part has VASP's Born charges in PBEsol, and the electronic permittivity in r²SCAN from our DFT code. It's multiplied by 1.07 in HSE06 and 0.92 in PBEsol, as fitted to their distant force constants.", "Its third- and fourth-order constants were fitted to the forces in small, randomly shaken supercells, in r²SCAN and in PBEsol. HSE06 has no fit of its own. It takes r²SCAN's, with the third order multiplied by 1.07, the ratio of the two methods' cubic forces in one shaken supercell.", "The conductivity is the lattice's alone, with three-phonon, four-phonon and natural isotope scattering, and is a mean over directions unless one is named. Relaxation times were summed over a mesh of 29,791 wavevectors, except in the three lowest branches, which our own script summed over 6,000 distinct ones that crowd towards Γ. There the three- and four-phonon rates are interpolated, with the three-phonon ones near Γ calculated on meshes two and four times as fine. For longer waves than were calculated, both are taken to fall as the square of the frequency. What the full solution of the Boltzmann equation adds to the relaxation times' result was taken from a mesh of 9,261 wavevectors, and the tunnelling between branches was added."], "known_error": "This method missed our pass mark against measurements at 300 K. For 11 impurities that give few free carriers, r²SCAN's added thermal resistivity is typically off by a factor of 1.6, either way, where the mark was 1.5. The worst three are off by 2.5 to 3, and the conductivity itself typically by 22%. Of 21 pairs of their samples that differ clearly, 15 are in the right order. A twelfth impurity gave no result. The change in the force constants is cut off beyond the nearest atoms, in every method alike. Against r²SCAN's own forces for a frozen sound wave, on ten dopants, that put the bonds' part of the scattering off by about 10% in the middle of the acoustic band, and by a typical factor of 1.5 (2.7 at worst) at the lowest frequencies tested, either way. Against published calculations of 12 defects, r²SCAN's added resistivity is within 40% for nine. For three shallow dopants it's about two to four times smaller than theirs, which we haven't explained."}, "results": {"r²SCAN": {"mean_conductivity_at_300_K_W_per_m_K": {"pure": 36.0, "1e17 per cm³": 36.0, "1e18 per cm³": 35.9, "1e19 per cm³": 35.5, "1e20 per cm³": 32.3, "1e21 per cm³": 20.3}, "defects_per_cm3_that_lower_it_by": {"a tenth": 9.8e+19, "half": "over 1e21"}, "with_1e20_defects_per_cm3": {"fall_at_300_K_percent": 10, "added_thermal_resistivity_at_300_K_m_K_per_kW": 3.1, "conductivity_at_300_K_with_part_of_the_scattering_W_per_m_K": {"the change of mass alone": 32.9, "the change of the bonds alone": 35.5}, "other_conductivities_W_per_m_K": {"at 200 K": {"pure": 58.8, "with_defects": 49.9}, "at 400 K": {"pure": 25.2, "with_defects": 23.4}, "at 600 K": {"pure": 15.2, "with_defects": 14.5}, "with boundaries that limit free paths to 20 nm, at 300 K": {"pure": 4.6, "with_defects": 4.35}, "with boundaries that limit free paths to 100 nm, at 300 K": {"pure": 11.0, "with_defects": 10.0}, "with boundaries that limit free paths to 1000 nm, at 300 K": {"pure": 23.4, "with_defects": 21.0}}, "below_which_half_of_the_heat_is_carried_by_relaxation_times_at_300_K": {"frequency_THz": {"pure": 1.2}, "free_path_nm": {"pure": 530}}, "mean_scattering_rates_of_phonons_at_300_K_per_ns": {"0.5 THz": {"by_the_defects": 0.0074, "by_their_mass_alone": 0.007, "by_their_bonds_alone": 0.00054, "in_the_pure_crystal": 1.8}, "1 THz": {"by_the_defects": 0.16, "by_their_mass_alone": 0.14, "by_their_bonds_alone": 0.017, "in_the_pure_crystal": 2.5}, "1.5 THz": {"by_the_defects": 2.5, "by_their_mass_alone": 1.9, "by_their_bonds_alone": 0.46, "in_the_pure_crystal": 15}, "2 THz": {"by_the_defects": 13, "by_their_mass_alone": 9.3, "by_their_bonds_alone": 1.4, "in_the_pure_crystal": 44}, "3 THz": {"by_the_defects": 1.8, "by_their_mass_alone": 1.4, "by_their_bonds_alone": 0.082, "in_the_pure_crystal": 50}}}, "lowest_resonance": "none up to 3.3 THz, below which over 90% of the pure crystal's heat is carried", "the_guest's_neighbours": [{"to": "4 Sb", "distance_Å": 2.67, "stretching_constant_eV_per_Å2": 5.3}], "Ga's_neighbours_in_the_pure_crystal": [{"to": "4 Sb", "distance_Å": 2.66, "stretching_constant_eV_per_Å2": 5.1}], "principal_stiffnesses_against_moving_that_atom_alone_eV_per_Å2": {"Al": [8.4, 8.4, 8.4], "Ga in the pure crystal": [7.9, 7.9, 7.9]}}, "PBEsol": {"mean_conductivity_at_300_K_W_per_m_K": {"pure": 29.6, "1e17 per cm³": 29.6, "1e18 per cm³": 29.5, "1e19 per cm³": 29.2, "1e20 per cm³": 26.6, "1e21 per cm³": 17.1}, "defects_per_cm3_that_lower_it_by": {"a tenth": 1e+20, "half": "over 1e21"}, "with_1e20_defects_per_cm3": {"fall_at_300_K_percent": 10, "added_thermal_resistivity_at_300_K_m_K_per_kW": 3.8, "conductivity_at_300_K_with_part_of_the_scattering_W_per_m_K": {"the change of mass alone": 27.1, "the change of the bonds alone": 29.1}, "other_conductivities_W_per_m_K": {"at 200 K": {"pure": 49.8, "with_defects": 42.1}, "at 400 K": {"pure": 20.4, "with_defects": 18.9}, "at 600 K": {"pure": 11.8, "with_defects": 11.3}, "with boundaries that limit free paths to 20 nm, at 300 K": {"pure": 4.13, "with_defects": 3.93}, "with boundaries that limit free paths to 100 nm, at 300 K": {"pure": 9.46, "with_defects": 8.67}, "with boundaries that limit free paths to 1000 nm, at 300 K": {"pure": 19.6, "with_defects": 17.6}}, "below_which_half_of_the_heat_is_carried_by_relaxation_times_at_300_K": {"frequency_THz": {"pure": 1.2}, "free_path_nm": {"pure": 420}}, "mean_scattering_rates_of_phonons_at_300_K_per_ns": {"0.5 THz": {"by_the_defects": 0.0092, "by_their_mass_alone": 0.0085, "by_their_bonds_alone": 0.001, "in_the_pure_crystal": 1.9}, "1 THz": {"by_the_defects": 0.22, "by_their_mass_alone": 0.2, "by_their_bonds_alone": 0.038, "in_the_pure_crystal": 3.7}, "1.5 THz": {"by_the_defects": 4.8, "by_their_mass_alone": 3.3, "by_their_bonds_alone": 1.2, "in_the_pure_crystal": 24}, "2 THz": {"by_the_defects": 11, "by_their_mass_alone": 8.3, "by_their_bonds_alone": 1.0, "in_the_pure_crystal": 53}, "3 THz": {"by_the_defects": 1.6, "by_their_mass_alone": 1.3, "by_their_bonds_alone": 0.083, "in_the_pure_crystal": 98}}}, "lowest_resonance": "none up to 2.6 THz, below which over 90% of the pure crystal's heat is carried", "the_guest's_neighbours": [{"to": "4 Sb", "distance_Å": 2.66, "stretching_constant_eV_per_Å2": 5.3}], "Ga's_neighbours_in_the_pure_crystal": [{"to": "4 Sb", "distance_Å": 2.65, "stretching_constant_eV_per_Å2": 5.1}], "principal_stiffnesses_against_moving_that_atom_alone_eV_per_Å2": {"Al": [8.1, 8.1, 8.1], "Ga in the pure crystal": [7.7, 7.7, 7.7]}}}, "structure": {"host": {"cell_in_Å": {"r²SCAN": {"a": 6.136}, "PBEsol": {"a": 6.127}}, "sites_in_r²SCAN": [["Ga", "4a", 0.0, 0.0, 0.0], ["Sb", "4c", 0.25, 0.25, 0.25]], "starting_structure": "a calculated one from the Materials Project"}, "the_guest's_place_in_r²SCAN_as_fractions_of_the_cell": [0.0, 0.0, 0.0], "nearby_atoms_in_r²SCAN_in_Å_from_the_guest_with_x_along_a_and_y_in_the_plane_of_a_and_b": [["Al", 0.0, 0.0, 0.0], ["Sb", 1.54, 1.54, 1.54], ["Sb", -1.54, -1.54, 1.54], ["Sb", -1.54, 1.54, -1.54], ["Sb", 1.54, -1.54, -1.54], ["Ga", 3.07, 3.07, 0.0], ["Ga", -3.07, 0.0, -3.07], ["Ga", 0.0, 3.07, -3.07], ["Ga", 3.07, 0.0, 3.07], ["Ga", 0.0, -3.07, 3.07], ["Ga", 3.07, 0.0, -3.07], ["Ga", -3.07, -3.07, 0.0], ["Ga", 3.07, -3.07, 0.0], ["Ga", 0.0, -3.07, -3.07], ["Ga", -3.07, 3.07, 0.0], ["Ga", -3.07, 0.0, 3.07], ["Ga", 0.0, 3.07, 3.07]]}, "notes": {"on all the methods": ["These values are for this defect alone, spread at random, with no clusters or precipitates. The higher concentrations may be far more than the crystal can dissolve.", "Spin–orbit coupling is left out.", "In r²SCAN, the added resistivity at 1e20 per cm³ changes by 1% without the finest mesh of wavevectors, by relaxation times, and by 2.3% if the second neighbours' own force constants come from the strain alone.", "The pure crystal's band gap closes, or nearly so, at Γ in PBEsol. The supercells' k-points avoid Γ, and have a gap.", "The pure crystal's own force constants and scattering rates were calculated once beforehand, in 258 core-hours, which the runs below leave out."]}, "run_times": ["r²SCAN relaxation in VASP, 2 runs (64 to 216 atoms): 317 to 977 s each on 32 vCPUs (AMD EPYC).", "r²SCAN relaxation in VASP (64 atoms): 64 s on 16 vCPUs (AMD EPYC).", "r²SCAN force constants in VASP (64 atoms): 872 s on 16 vCPUs (AMD EPYC).", "the change in the force constants, and the supercell's stability, 4 runs: 1 to 2 s each on 4 vCPUs (AMD EPYC, Intel Xeon).", "r²SCAN force constants in VASP, 2 runs (216 atoms): 1,247 to 1,443 s each on 32 vCPUs (AMD EPYC, Intel Xeon).", "the T-matrix, and the Boltzmann equation in phono3py, 3 runs: 282 to 494 s each on 16 vCPUs (AMD EPYC).", "the scattering's phase shifts, for any resonances, 3 runs: 64 to 76 s each on 16 vCPUs (AMD EPYC).", "HSE06 relaxation in VASP (64 atoms): 433 s on 16 vCPUs (AMD EPYC).", "HSE06 force constants in VASP (64 atoms): 2,030 s on 16 vCPUs (Intel Xeon).", "PBEsol relaxation in VASP (64 atoms): 63 s on 16 vCPUs (AMD EPYC).", "PBEsol force constants in VASP (64 atoms): 187 s on 16 vCPUs (AMD EPYC)."]}